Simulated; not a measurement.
{"material": "amorphous SnO₂", "defect": "interstitial Cl", "method": "These results are calculated by density functional theory, in the hybrid HSE06 unless a key names another functional. The film is modelled by 6 periodic cells, with no surface, which were chosen from 8 for a low energy and a wide gap. First the learned potential PET-MAD-S 1.6 quenched them from the melt at about 60 K/ps, with springs to keep hot anions from pairing. r²SCAN then aged each by keeping whichever of over 100 local disturbances lowered it, and r²SCAN+rVV10 relaxed it to zero stress. Plain r²SCAN then relaxed its atoms once more. Each site is a random hollow of a cell. The film only relaxes about the defect, and isn't melted or annealed with it, so an impurity that was there during growth may be bonded otherwise. The search can move the defect by a bond or more, and to another place at each charge. Our plane-wave PAW DFT code relaxed each charge at fixed volume and spin, first in r²SCAN (500 eV) from distorted starts and from the neighbouring charges' structures, and then in HSE06 (450 eV) from the best of those, at the k-point (¼, ¼, ¼), with Γ too for the band edges. Spin–orbit coupling and zero-point motion are left out. Charged cells have Kumagai and Oba's correction, and vertical levels that of Gake et al., both in our own code, with the film's dielectric constants from perturbation theory in r²SCAN, at Γ in one to three of its cells.", "known_error": "In our tests, mostly on vacancies, H and main-group guests in oxides and nitrides, a site's thermodynamic level in HSE06 moved by 0.05 eV in VASP at the same structures (root mean square), by 0.2 in a cell four times as large, and by 0.2 with 60% more starts, which moved a mean of six sites by 0.1. Most hardly moved, and a few by 1 eV or more. Those starts moved HSE06's vertical levels by 0.4 eV, and formation energies in both HSE06 and r²SCAN by 0.2, apart from two sites in Si₃N₄. Where we compared them, HSE06's gaps of such cells lay from about 1.5 eV under measured ones (SiO₂ and AlN) to about 1 over (Nb₂O₅), so whether a level near an edge is in a real film's gap isn't settled.", "check_against_measurements": "In HSE06, eleven vertical levels in amorphous oxides were 0.9 eV from measured absorption, photoemission and detrapping energies (root mean square), which misses our bar of 0.6, though an absorption also has the attraction that these leave out. The error in a change was 1.2 eV, against 2.1 for predicting none. HSE06's thermodynamic levels in two silicate glasses failed against redox potentials in melts: under 80% of pairs were in order, and changes were worse than predicting none. A melt compensates each charge and these cells don't, and the errors follow the defect's charge, by about 1 eV for each unit.", "definitions": "A level is the Fermi level at which two relaxed charges are equal in energy, whatever barrier lies between them. A vertical level keeps the atoms of its first charge, and has no attraction between electron and hole. Each method's edges are its own highest filled and lowest empty levels of the same cell with nothing added. They can be tail states, and they and the film's own traps can lie on the miscoordinated atoms that a fast quench leaves. U is the level at which a charge gains an electron less that at which it loses one. It is given only at sites where every carrier is on or beside the defect, so its mean needn't be the difference of the mean levels. A carrier counts as spread if under about half of it lies in a sphere of 15 atoms' volume. So small a cell can't hold a shallow, hydrogen-like state. A state with no unpaired electron is spin-restricted. Each method has its own state of each charge, which is the lowest that it found, except that one with a spread carrier has to be 0.7 eV lower to count, and one with a carrier trapped elsewhere 0.5 eV. Charges that weren't tried can be lower, as the film itself can trap further carriers. A bond is any contact within 0.45 Å of the covalent radii's sum that no third atom bridges at over 80°. Formation energies have the Fermi level at the method's own valence edge, and exchange atoms with Cl₂ molecules. They leave out what the glass itself gained, where undoing the defect shows a gain. An atom's spin or share is that in its Voronoi cell.", "charges_tried": ["+1", "0", "−1"], "site": "4 of 6", "place_angstrom": [8.97, 7.12, 2.43], "the_host_cells_atoms_by_number_of_bonds_in_r2scan": {"O": {"2": 5, "3": 63, "4": 2}, "Sn": {"5": 5, "6": 28, "7": 2}}, "structure_before_relaxing_made_from_the_r2scan_host": {"lattice_angstrom": [[11.402, 0.117, -0.238], [0.113, 10.797, -0.205], [-0.235, -0.208, 10.659]], "positions_angstrom": {"O1": [2.22, 2.74, 1.47], "O2": [10.14, 9.42, 7.21], "O3": [3.36, 10.48, 5.67], "O4": [4.82, 5.14, 2.69], "O5": [4.59, 1.64, 4.82], "O6": [10.45, 1.57, 7.45], "O7": [7.07, 0.49, 0.12], "O8": [5.17, 8.5, 3.96], "O9": [1.44, 6.41, 10.57], "O10": [8.91, 8.32, 10.08], "O11": [3.49, 7.62, 2.02], "O12": [1.9, 9.0, 4.28], "O13": [7.4, 3.14, 1.18], "O14": [3.77, 1.87, 7.65], "O15": [5.37, 4.97, 5.31], "O16": [0.15, 0.41, 1.94], "O17": [3.04, 10.52, -0.05], "O18": [6.83, 8.38, 1.45], "O19": [1.16, 1.47, 4.65], "O20": [9.75, 6.86, 6.24], "O21": [1.24, 2.93, 6.63], "O22": [5.2, -0.11, 2.29], "O23": [4.04, 1.62, 10.19], "O24": [9.22, 9.83, 1.95], "O25": [0.78, 7.86, 6.42], "O26": [7.32, 1.51, 8.49], "O27": [4.08, 4.76, 0.13], "O28": [5.25, 10.15, 8.38], "O29": [9.71, 6.1, 0.91], "O30": [0.21, 1.46, 10.11], "O31": [10.88, 10.2, 4.36], "O32": [9.63, 2.24, 1.26], "O33": [7.23, 6.4, 6.62], "O34": [8.12, 0.89, 6.21], "O35": [3.98, 7.84, 10.3], "O36": [1.44, 0.55, 8.09], "O37": [11.1, 7.4, 3.46], "O38": [4.69, 7.66, 6.62], "O39": [7.44, 8.8, 7.42], "O40": [0.36, 9.16, 9.96], "O41": [5.99, 3.77, 9.64], "O42": [0.21, 4.2, 0.44], "O43": [2.89, 9.01, 8.07], "O44": [4.55, 4.91, 7.85], "O45": [6.12, 10.11, 5.53], "O46": [9.46, 0.08, 9.95], "O47": [8.53, 8.98, 4.76], "O48": [6.99, 6.7, 4.02], "O49": [4.88, 2.65, 2.16], "O50": [3.11, 3.71, 5.02], "O51": [2.17, 5.82, 7.39], "O52": [9.02, 3.25, 9.31], "O53": [7.16, 3.84, 6.95], "O54": [2.89, 0.24, 3.04], "O55": [7.54, 0.88, 3.23], "O56": [1.36, 5.55, 2.45], "O57": [0.16, 5.04, 5.16], "O58": [2.07, 3.61, 9.36], "O59": [10.77, 6.77, 8.64], "O60": [11.27, 3.57, 2.83], "O61": [9.79, 1.86, 4.08], "O62": [2.92, 6.83, 4.86], "O63": [10.98, 4.37, 7.98], "O64": [6.67, 5.95, 1.2], "O65": [8.96, 4.8, 3.41], "O66": [6.96, 3.39, 4.07], "O67": [8.33, 5.88, 9.1], "O68": [6.23, 6.97, 9.26], "O69": [9.41, 3.76, 5.83], "O70": [1.0, 8.77, 1.81], "Sn71": [8.86, 0.12, 4.51], "Sn72": [2.14, 4.84, 0.61], "Sn73": [2.79, 1.8, 5.85], "Sn74": [1.85, 7.33, 3.16], "Sn75": [6.54, 5.22, 8.24], "Sn76": [3.58, 5.39, 6.1], "Sn77": [9.15, 7.83, 8.05], "Sn78": [2.14, 8.26, 10.86], "Sn79": [5.74, 4.19, 1.05], "Sn80": [10.49, 8.4, 5.16], "Sn81": [8.48, 2.84, 2.86], "Sn82": [4.77, 8.16, 8.59], "Sn83": [5.46, 7.08, 2.52], "Sn84": [7.95, 7.13, 0.25], "Sn85": [10.74, 5.54, 2.77], "Sn86": [0.23, 2.34, 1.35], "Sn87": [2.69, 8.52, 6.11], "Sn88": [0.23, 5.89, 7.07], "Sn89": [6.62, 8.07, 5.49], "Sn90": [11.21, 3.16, 4.88], "Sn91": [10.58, 9.77, 0.51], "Sn92": [3.67, 1.19, 1.41], "Sn93": [4.03, 3.37, 9.06], "Sn94": [10.11, 5.09, 9.69], "Sn95": [1.11, 10.56, 3.38], "Sn96": [3.26, 0.17, 8.91], "Sn97": [7.62, 4.99, 5.15], "Sn98": [8.7, 2.59, 7.31], "Sn99": [7.24, 10.33, 1.57], "Sn100": [11.01, -0.07, 8.61], "Sn101": [0.64, 2.56, 8.49], "Sn102": [4.91, 3.5, 4.0], "Sn103": [6.89, 10.73, 7.26], "Sn104": [8.13, 1.72, 10.36], "Sn105": [4.68, 10.48, 4.02], "Cl106": [8.97, 7.12, 2.43]}}, "gap_in_hse06_ev": 2.2, "gap_in_r2scan_ev": 1.12, "levels": [{"charges": "+1/0", "above_valence_edge_in_hse06_ev": 2.07, "below_conduction_edge_in_hse06_ev": 0.13, "above_valence_edge_in_r2scan_ev": 1.04}, {"charges": "0/−1", "above_valence_edge_in_hse06_ev": 1.49, "below_conduction_edge_in_hse06_ev": 0.71, "above_valence_edge_in_r2scan_ev": 0.67}, {"charges": "+1/−1", "above_valence_edge_in_hse06_ev": 1.78, "below_conduction_edge_in_hse06_ev": 0.42, "above_valence_edge_in_r2scan_ev": 0.85}], "vertical_levels": [{"from_charge": "0", "to_charge": "−1", "above_valence_edge_in_hse06_ev": 3.13, "below_conduction_edge_in_hse06_ev": -0.93, "notes_on_hse06": ["Here it lies within the conduction band."]}, {"from_charge": "−1", "to_charge": "0", "above_valence_edge_in_hse06_ev": 0.11, "below_conduction_edge_in_hse06_ev": 2.09}], "u_by_charge_in_hse06_ev": {"0": -0.58}, "states_in_hse06": [{"charge": "+1", "unpaired_electrons": 0, "carriers": "on or beside the defect", "lowest_of_the_charges_tried_at_fermi_levels": "below 1.78 eV", "formation_energy_in_hse06_ev": -0.2, "formation_energy_in_r2scan_ev": 0.61, "correction_included_in_hse06_ev": 0.29, "bonds_of_the_added_Cl": "O at 1.64, Sn at 2.50 Å", "new_bonds_between_anions": ["O29–Cl106 at 1.64 Å"], "other_minima": [{"uncorrected_energy_over_this_in_hse06_ev": 0.5, "unpaired_electrons": 0}], "unpaired_electrons_tried_in_either_method": [0, 2], "starts": {"HSE06": 2, "r²SCAN": 24}, "largest_force_ev_per_angstrom": 0.049, "relaxed_positions_of_atoms_that_moved_over_0.15_angstrom": {"O9": [1.44, 6.46, 10.71], "O18": [6.73, 8.47, 1.34], "O19": [1.17, 1.28, 4.81], "O21": [1.34, 2.82, 6.69], "O29": [9.23, 6.07, 0.59], "O37": [11.31, 7.33, 3.7], "O42": [0.08, 4.32, 0.54], "O44": [4.55, 4.77, 7.76], "O53": [7.23, 3.81, 6.81], "O56": [1.49, 5.5, 2.59], "O57": [0.31, 4.84, 5.42], "O60": [11.41, 3.41, 3.02], "O64": [6.54, 6.05, 1.06], "O65": [9.1, 4.76, 3.51], "O67": [8.28, 5.89, 8.9], "O68": [6.09, 6.9, 9.06], "O69": [9.53, 3.59, 5.85], "Sn75": [6.52, 5.13, 8.09], "Sn80": [10.56, 8.44, 5.29], "Sn84": [7.6, 7.28, -0.05], "Sn85": [11.08, 5.34, 3.34], "Sn88": [0.32, 5.92, 7.21], "Sn90": [11.23, 2.88, 5.04], "Sn94": [10.01, 4.99, 9.56], "Cl106": [10.07, 6.94, 1.7]}}, {"charge": "0", "unpaired_electrons": 1, "carriers": "on or beside the defect", "formation_energy_in_hse06_ev": 1.87, "formation_energy_in_r2scan_ev": 1.64, "bonds_of_the_added_Cl": "Sn at 2.53 Å", "atoms_with_most_spin": [{"atom": "O29", "spin": 0.59, "from_the_added_atom_angstrom": 2.2, "bonds": "Sn at 2.05, Sn at 2.07 Å"}, {"atom": "Cl106", "spin": 0.36}], "unpaired_electrons_tried_in_either_method": [1], "starts": {"HSE06": 1, "r²SCAN": 23}, "largest_force_ev_per_angstrom": 0.024, "relaxed_positions_of_atoms_that_moved_over_0.15_angstrom": {"O10": [8.77, 8.31, 10.01], "O19": [1.17, 1.34, 4.73], "O25": [0.88, 7.91, 6.59], "O29": [8.95, 5.58, 0.47], "O33": [7.18, 6.39, 6.45], "O37": [11.4, 7.34, 3.84], "O53": [7.22, 3.8, 6.8], "O57": [0.26, 4.86, 5.35], "O60": [11.35, 3.5, 2.95], "O64": [6.42, 6.05, 1.07], "O67": [8.35, 5.89, 8.69], "O68": [6.18, 6.9, 9.13], "O69": [9.52, 3.58, 5.82], "O70": [1.1, 8.83, 1.92], "Sn71": [8.86, 0.03, 4.38], "Sn75": [6.54, 5.14, 8.09], "Sn80": [10.59, 8.47, 5.34], "Sn84": [7.7, 7.18, 0.07], "Sn85": [11.0, 5.45, 3.26], "Sn90": [11.23, 2.94, 4.97], "Sn94": [9.98, 4.98, 9.56], "Cl106": [10.12, 7.1, 1.56]}}, {"charge": "−1", "unpaired_electrons": 0, "lowest_of_the_charges_tried_at_fermi_levels": "above 1.78 eV", "formation_energy_in_hse06_ev": 3.36, "formation_energy_in_r2scan_ev": 2.31, "correction_included_in_hse06_ev": -0.05, "bonds_of_the_added_Cl": "Sn at 2.54, Sn at 2.58 Å", "unpaired_electrons_tried_in_either_method": [0], "starts": {"HSE06": 1, "r²SCAN": 15}, "largest_force_ev_per_angstrom": 0.024, "relaxed_positions_of_atoms_that_moved_over_0.15_angstrom": {"O12": [2.05, 9.06, 4.31], "O24": [9.14, 10.13, 1.93], "O25": [0.9, 7.95, 6.62], "O29": [8.91, 5.48, 0.32], "O33": [7.13, 6.4, 6.43], "O34": [8.19, 0.77, 6.14], "O37": [11.5, 7.31, 3.93], "O52": [8.98, 3.14, 9.16], "O53": [7.2, 3.8, 6.8], "O57": [0.22, 4.86, 5.32], "O61": [9.76, 1.78, 3.95], "O64": [6.42, 6.06, 1.12], "O66": [6.89, 3.44, 3.94], "O67": [8.46, 5.84, 8.46], "O69": [9.51, 3.56, 5.81], "Sn71": [8.84, 0.03, 4.34], "Sn80": [10.61, 8.5, 5.35], "Sn85": [10.92, 5.5, 3.23], "Sn90": [11.21, 2.96, 4.93], "Sn94": [9.95, 4.97, 9.54], "Sn97": [7.49, 5.0, 5.03], "Sn98": [8.69, 2.47, 7.21], "Cl106": [9.67, 7.4, 2.09]}}]}